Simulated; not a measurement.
{"formula": "Ti3Si", "space_group": "P4_2/n", "property": "orbital make-up of the electronic states", "method": {"name": "r²SCAN, with Löwdin's projections of the states", "program": "our DFT code", "known_error": "In our tests on 61 crystals, our DFT code and VASP agreed within 0.05 eV on a centre and 1 point on a share nine times in ten, but another choice of orbitals often changes a share by 10 to 60% of itself, and typically moves a centre by 0.1 eV, or by 0.3 for an early metal's d and 0.7 for a metal's p."}, "notes": ["Our DFT code projects the states on free atoms' orbitals, made orthogonal by Löwdin's method, and our own script averages over energy, so counts and shares are approximate.", "A shell's centre is the mean energy of the middle 80% of its filled states, over all its element's atoms, and its marks are the means around their 10% and 90% points. Its count includes its share of the bonds, so a formally empty shell has one too.", "Energies are from the Fermi level, and states are counted down to −17 eV. A shell may have gaps between its marks, so its centre is a mean and needn't be a level. Weight in a distant band can pull a mark far out, and the centre too.", "Densities of states are of both spins, and are converged to about 5%, except beside narrow peaks and in dips. Those at the Fermi level are averaged over about 0.1 eV, so beside a steep edge they take in its tail.", "The rest of the states lies in shells that aren't named, such as most elements' outer s, or in no orbital, as between the atoms. Most metals' empty p shells aren't projected on, so their neighbours' counts and shares take in part of that weight.", "The remaining notes are on the crystal's structure and ground state.", "r²SCAN can give a metal moments that are too large, or that the real one lacks, and can choose the wrong order."], "structure": {"origin_choice": 2, "cell": {"a": 10.14, "c": 5.094}, "sites": [["Ti", "8g", 0.0334, 0.5705, 0.2463], ["Ti", "8g", 0.1069, 0.2203, 0.0289], ["Ti", "8g", 0.1414, 0.6677, 0.7168], ["Si", "8g", 0.0456, 0.2062, 0.5359]], "relaxed_in": "r²SCAN", "starting_structure": "a calculated one from the Materials Project"}, "values": {"filled_shells": {"Ti 3d": {"electrons_per_atom": 2.9, "centre_eV": -1.26, "lower_mark_eV": -3.6, "upper_mark_eV": -0.3}, "Si 3p": {"electrons_per_atom": 3.3, "centre_eV": -2.95, "lower_mark_eV": -4.5, "upper_mark_eV": -1.3}}, "states_at_the_fermi_level_per_eV_per_atom": 0.69, "mean_states_per_eV_per_atom_in_ranges_from_the_fermi_level": {"−1.5 to 0 eV": 1.19, "−0.3 to 0 eV": 0.77, "0 to 0.3 eV": 0.85, "0 to 1.5 eV": 0.9}, "shares_at_the_fermi_level_percent": {"Ti 3d": 89, "Si 3p": 3, "the rest": 9}, "states_at_the_fermi_level_per_eV_per_atom_of_its_element": {"Ti 3d": 0.82, "Si 3p": 0.072}}, "ground_state": {"method": "r²SCAN", "program": "our DFT code", "energy_above_hull_meV_per_atom": 8, "magnetic_order": "antiferromagnetic"}, "notes_on_the_results": {"notes": ["Within 1.5 eV of the Fermi level the density of states, per eV and atom and averaged over about 0.1 eV, is highest (1.59) at −0.95 eV. It stays above half of that from −1.63 to −0.18 eV. Within 1.5 eV of the Fermi level it is lowest (0.65) at −0.05 eV."]}, "run_times": {"this_property": ["Our DFT code, r²SCAN single point with density of states (32 atoms, 112 k-points, 637-point k-mesh for the density of states, spin-polarised): 15 min on 16 vCPUs (Intel Xeon)."]}}